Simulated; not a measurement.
{"formula": "InS", "space_group": "Pnnm", "property": "doping limits", "method": {"name": "r²SCAN supercells of the charged native defects, at one k-point, corrected for their size, and set against HSE06's band edges", "program": "VASP 6.6.1, with our DFT code for the band edges and the permittivity, and pydefect 0.10.1 for the correction", "known_error": "Where two crystals' limits differed by 0.75 eV or more, the one with the lower value had reached the higher measured carrier density in 26 of 26 p-type pairs, mostly against three oxides, and 36 of 47 n-type ones, and in wide gaps the limits can be too hopeful by 0.7 eV or more."}, "notes": ["A limit is the Fermi level at which the first of these native defects costs nothing, and says nothing of whether a dopant dissolves or is shallow.", "The remaining notes are on the crystal's structure and ground state.", "The gap in r²SCAN is typically 20 to 30% too narrow, by our tests."], "caution": "Some of these results are doubtful; see the notes after them.", "structure": {"cell": {"a": 4.703, "b": 10.658, "c": 3.964}, "sites": [["In", "4g", 0.124, 0.1194, 0], ["S", "4g", 0.0417, 0.6552, 0]], "relaxed_in": "r²SCAN", "starting_structure": "a measured one from the Crystallography Open Database"}, "values": {"host_band_gap_eV": 2.2, "p_type_limit_above_valence_band_eV": 0.36, "n_type_limit_below_conduction_band_eV": -0.22, "growth_for_these_limits": "the best for each doping"}, "ground_state": {"method": "r²SCAN", "program": "our DFT code", "energy_above_hull_meV_per_atom": 0, "magnetic_order": "none"}, "notes_on_the_results": {"notes": ["The limits are from vacancies of In and S; the vacancy of a whole In₂ group; interstitial In and S; the antisites In on S and S on In. Net charges are in brackets, with any spin. The elements' usual charges are no guide here, so each is taken with its electrons paired at growing charges of both signs, up to one that is too great for it, and beyond 4 only as far as its ions' full charges lead. Unpaired electrons are tried where one of those states has a level for them. A listed state needn't be the defect's stable one anywhere in the gap, and at a high charge may include carriers that the host traps beside it. A defect that rebuilds its bonds in a way that wasn't calculated may cost less, which would make a limit too hopeful. No group was calculated as an interstitial. The supercell has 48 atoms, and its images lie 10.2 Å apart. There, at one mean-value k-point, away from Γ, VASP relaxed 89 defect structures with PBEsol, and then, with r²SCAN, each defect's best at each charge that it held. A relaxation stops, often at its first step in the second functional, once it is predicted to gain under 4 meV more in the first or 8 meV in the second, and that gain is counted. One that runs out of steps may have up to 50 meV left. The size correction (after Kumagai and Oba) uses a static permittivity of 12.7 to 15.5 by axis.", "Aligned by the mean electrostatic potential, HSE06's valence-band top lies 0.28 eV below r²SCAN's, and its conduction-band bottom 0.13 eV above r²SCAN's, whose gap is 1.79 eV with the supercell's settings. The chemical potentials are bounded by the crystal's competing phases, calculated in our DFT code with r²SCAN at 0 K. Any lower form of its own formula is ignored.", "p-type limit: 0.36 eV, counted from the valence-band top into the gap. With the Fermi level there, the S vacancy (2+) costs nothing. This is in the growth that favours p-type doping most, with chemical potentials, counted from the elements at 0 K, of −0.38 eV for In and −1.03 eV for S, in equilibrium with solid In₂S₃ from the Materials Project.", "In that growth, with the Fermi level at the valence-band top, the formation energies, in the order in which the donors would pin it, are −0.73 eV for the S vacancy (2+), −0.63 eV for In on S (3+), −0.38 eV for interstitial In (3+), 0.31 eV for interstitial In (2+, spin 1/2), 0.32 eV for In on S (2+, spin 1/2), 2.02 eV for interstitial S (4+), 1.14 eV for interstitial S (2+), 2.39 eV for S on In (3+), 1.18 eV for the S vacancy (+, spin 1/2), 1.26 eV for interstitial In (+), 1.33 eV for In on S (+), 2.88 eV for S on In (2+, spin 1/2), 1.54 eV for interstitial S (+, spin 1/2) and 3.11 eV for S on In (+). Where a defect costs more at a greater charge, by these energies it never takes that charge with the Fermi level in the gap. For the In₂ vacancy (2+) there is only a rough estimate from PBEsol, by which it would pin the Fermi level later. Around the S vacancy (2+), its 3 nearest In (at first 2.53 to 2.56 Å away) move about 0.7 Å outwards.", "n-type limit: −0.22 eV, counted from the conduction-band bottom into the gap, and so inside the band. Only with the Fermi level there would the In vacancy (3−) and the S vacancy (2−) cost nothing. By HSE06's edges that is too near the edge to tell whether n-type doping is hindered. This is in the growth that favours n-type doping most, with chemical potentials, counted from the elements at 0 K, of −0.02 eV for In and −1.39 eV for S.", "In that growth, with the Fermi level at the conduction-band bottom, the formation energies, in the order in which the acceptors would pin it, are 0.65 eV for the In vacancy (3−), 0.43 eV for the S vacancy (2−), 0.91 eV for the S vacancy (3−, spin 1/2), 1.23 eV for the S vacancy (4−), 1.42 eV for the In₂ vacancy (4−), 1.19 eV for In on S (3−), 1.21 eV for In on S (2−, spin 1/2), 1.85 eV for S on In (3−), 1.27 eV for the In vacancy (2−, spin 1/2), 0.71 eV for the S vacancy (−, spin 1/2), 3.37 eV for interstitial In (3−), 2.61 eV for S on In (2−, spin 1/2), 1.34 eV for In on S (−), 2.78 eV for interstitial S (2−), 3.21 eV for interstitial In (2−, spin 1/2), 2.20 eV for the In vacancy (−), 2.36 eV for interstitial In (−) and 3.16 eV for S on In (−). Where a defect costs more at a greater charge, by these energies it never takes that charge with the Fermi level in the gap. For the In₂ vacancy (2−) and interstitial S (4−) there is only a rough estimate from PBEsol, by which each would pin the Fermi level later. Around the In vacancy (3−), its 3 nearest S (at first 2.53 to 2.56 Å away) move by up to 0.2 Å outwards and 0.2 Å inwards, and its nearest In (at first 2.80 Å away) moves about 0.6 Å inwards.", "The In vacancy (+), the S vacancy (4+), the S vacancy (3+), the In₂ vacancy (4+), interstitial S (3+), In on S (5+), In on S (4+) and the In₂ vacancy (3−) are left out, since each doesn't hold that charge here, and takes electrons from the valence band or from distant atoms. The In₂ vacancy (6−), the In₂ vacancy (5−), interstitial S (−), S on In (5−) and S on In (4−) are left out, since each doesn't hold that charge here, and gives electrons to the conduction band or to distant atoms. Whether a defect holds a charge was tested only in PBEsol or r²SCAN, so a state that is left out might be held with the Fermi level between r²SCAN's band edge and HSE06's. The n-type limit lies beyond r²SCAN's own band edge, so such a state could pin the Fermi level sooner. A hole or an electron in a wide orbital that is made of a band's own states is taken to move with that band's edge from r²SCAN to HSE06. The formation energies above include that change, which is 0.13 eV for the S vacancy (+, spin 1/2) and 0.26 eV for interstitial In (2−, spin 1/2).", "Another form of this crystal is 5 meV per atom lower, so this one may be unstable to a distortion that this supercell can't hold.", "The remaining notes are on the crystal's structure and ground state.", "Its volume ends 7% larger than in the measured structure from which it began, which is beyond the usual error."]}, "run_times": {"this_property": ["Our DFT code, r²SCAN single point (8 atoms, 48 k-points): 4 s on 4 vCPUs (AMD EPYC).", "Our DFT code, HSE06 single point with band energies (8 atoms, 64 k-points, bands at 6 k-points): 62 s on 16 vCPUs (AMD EPYC).", "Our DFT code, r²SCAN single point with band energies (8 atoms, 96 k-points, bands at 4 k-points): 6 s on 4 vCPUs (AMD EPYC).", "Our DFT code, r²SCAN DFPT Γ-point phonons, permittivity and Born charges with their ground state (8 atoms, 80 k-points, further k-points of its own for the field's response): 22 s on 16 vCPUs (AMD EPYC).", "pydefect, finite-size charge corrections, 121 runs: 2 to 3 s each on 4 vCPUs, summing to 4.6 min.", "Its runs, timed or not, include those on the perfect crystal, and any on an element, but not those behind its hull of competing phases."]}}